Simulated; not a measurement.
{"formula": "Ni6Sn2B", "space_group": "Fm-3m", "property": "plasma frequency and Fermi velocity", "method": {"name": "r²SCAN", "program": "The DFT code and BoltzTraP2 26.3.1", "known_error": "In our tests on 28 metals, its plasma frequencies missed the measured ones by 13% in the median and were mostly too high, most of all in the magnets Fe and FeSn, at 1.7 and 2.6 times the measured."}, "notes": ["BoltzTraP2 interpolated the bands from 165 irreducible k-points. The sums over the Fermi surface are at 300 K, without spin–orbit coupling. The plasma frequency is Drude's, unscreened. All electrons are taken to have one mean free path λ, which isn't calculated. Correlations that make electrons heavier are left out."], "caution": "The crystal's structure or ground state is in some doubt; see the notes after the results.", "values": {"plasma_frequency_eV": 4.86, "rms_fermi_velocity_1e5_m_per_s": 4.34, "resistivity_times_mean_free_path_1e-16_ohm_m2": 9.36}, "structure": {"cell": {"a": 7.55}, "sites": [["Ni", "24e", 0.2569, 0, 0], ["Sn", "8c", 0.25, 0.25, 0.25], ["B", "4a", 0, 0, 0]], "relaxed_in": "r²SCAN", "starting_structure": "a calculated one from the Alexandria database"}, "ground_state": {"method": "r²SCAN", "program": "dft", "energy_above_hull_meV_per_atom": 50, "magnetic_order": "none"}, "notes_on_the_results": {"notes": ["On their own k-mesh, these sums have 0.58 states per eV and atom at the Fermi level.", "The remaining notes are on the crystal's structure and ground state.", "Learned potentials relaxed some other structures of this formula and put them higher, and DFT didn't calculate them, so one may still be lower."]}, "run_times": {"this_property": ["r²SCAN single point with band energies, 3 runs (9 atoms, 432 k-points): from 8 s (bands at 35 k-points) to 14 s (bands at 165 k-points) on 4 vCPUs (AMD EPYC), summing to 32 s.", "r²SCAN single point with band energies, 2 runs (9 atoms, 432 k-points, bands at 320 k-points): 11 s each on 16 vCPUs (AMD EPYC).", "BoltzTraP2, band interpolation and Boltzmann transport, 3 runs (9 atoms, 4 bands): from 6 s (35 irreducible k-points) to 7 s (72 irreducible k-points) on 4 vCPUs (Intel Xeon), summing to 19 s.", "Together these used 9.3 vCPU-minutes."]}}